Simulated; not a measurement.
{"formula": "SmZnAsO", "space_group": "P4/nmm", "property": "effective masses", "method": {"name": "r²SCAN without spin–orbit coupling or phonons, as the bare bands' conductivity masses, averaged over each edge's carriers at 300 K", "program": "Our DFT code and BoltzTraP2 26.3.1", "known_error": "We have no test with 4f electrons in the core, and in our tests against HSE06 with spin–orbit coupling, r²SCAN's mean masses were 8% off for the electrons of 12 semiconductors and 13% off for the holes of nine, which were mostly too light."}, "notes": ["A carrier's mass is the harmonic mean over directions.", "The distance to the next band is the least at one k-point, among the states within 0.1 eV of the edge.", "Real 4f levels, which are left out, can lie within the gap, and then take the place of a band edge.", "The remaining notes are on the crystal's structure and ground state.", "Sm is calculated as trivalent, with its 4f electrons held in the core, so their moment and levels are left out. Its PAW file is pslibrary's, regenerated with an added f projector that was set by agreement with VASP.", "Sm's empty 4f level may really lie below the conduction band, and narrow the gap.", "The gap in r²SCAN is typically 20 to 30% too narrow, by our tests."], "structure": {"origin_choice": 2, "cell": {"a": 3.995, "c": 8.97}, "sites": [["Sm", "2c", 0.25, 0.25, 0.3723], ["Zn", "2a", 0.75, 0.25, 0], ["As", "2c", 0.25, 0.25, 0.824], ["O", "2b", 0.75, 0.25, 0.5]], "relaxed_in": "r²SCAN", "starting_structure": "a calculated one, made by putting other elements into a structure from the Materials Project or the Crystallography Open Database and relaxing it with the learned potential PET-OMat"}, "values": {"electron_mass_mₑ": 0.28, "electron_masses_by_direction_mₑ": {"in the ab plane": 0.2, "along c": 1.1}, "electron_density_of_states_mass_mₑ": 0.33, "effective_density_of_conduction_states_at_300_K_per_cm3": 4.8e+18, "conduction_bottom_at": "Γ", "distance_to_the_next_conduction_band_eV": 0.16, "hole_mass_mₑ": 0.42, "hole_masses_by_direction_mₑ": {"in the ab plane": 0.3, "along c": 1.9}, "hole_density_of_states_mass_mₑ": 2.2, "effective_density_of_valence_states_at_300_K_per_cm3": 8.1e+19, "valence_top_at": "Γ", "distance_to_the_next_valence_band_eV": 0.0}, "ground_state": {"method": "r²SCAN", "program": "our DFT code", "energy_above_hull_meV_per_atom": 0, "magnetic_order_without_4f_moments": "none"}, "notes_on_the_results": {"notes": ["Two bands meet at the valence top, to within 5 meV."]}, "run_times": {"this_property": ["Our DFT code, r²SCAN single point with band energies, 3 runs (8 atoms, 64 k-points): from 11 s (bands at 1 k-point) to 34 s (bands at 163 k-points) on 4 vCPUs (Intel Xeon), summing to 61 s.", "Our DFT code, r²SCAN single point with band energies, 4 runs (8 atoms, 64 k-points): from 4 s to 8 s (both of those: bands at 320 k-points) on 16 vCPUs, summing to 25 s.", "BoltzTraP2, band interpolation and Boltzmann transport (8 atoms, 5 bands, 690 irreducible k-points): 22 s on 4 vCPUs (Intel Xeon).", "Together these used 12 vCPU-minutes."]}}